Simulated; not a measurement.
{"formula": "NaMg(SO4)F", "space_group": "C2/c", "property": "relaxed structure and formation energy", "method": {"name": "r²SCAN", "program": "dft", "known_error": "On oxides and halides in our tests, it missed measured formation enthalpies by 0.07 eV per atom and volumes by 1% on average. Its competing phases and elements may have used any of our builds. Put on one zero, their energies agreed within 0.13 meV per atom in nine of ten, but about one magnetic run in fifty ended in another state."}, "notes": ["A learned potential took the relaxation's first steps, and DFT finished it. No distortion of lower symmetry was looked for, except any that an order of spins or orbitals brings, so the crystal may be unstable against one.", "The hull is built from a list of measured and predicted phases of these elements, in the same method. Most of those were relaxed by a learned potential and then loosely by DFT, which in a few left the potential's cell as it was.", "A label such as O1 counts that element's sites, in the structure's order.", "Our list of phases has no other structure of this formula, so none was compared.", "The gap in r²SCAN is typically 20 to 30% too narrow, by our tests."], "structure": {"cell": {"a": 6.633, "b": 8.569, "c": 7.043, "beta": 114.13}, "sites": [["Na", "4e", 0, 0.3305, 0.25], ["Mg", "4a", 0, 0, 0], ["S", "4e", 0, 0.677, 0.25], ["O", "8f", 0.0994, 0.2238, 0.638], ["O", "8f", 0.1697, 0.4252, 0.9015], ["F", "4e", 0, 0.0791, 0.25]], "relaxed_in": "r²SCAN", "before_relaxation": {"source": "a calculated one from the Materials Project", "space_group": "C2/c", "cell": {"a": 6.773, "b": 8.643, "c": 7.187, "beta": 113.94}, "sites": [["Na", "4e", 0, 0.3308, 0.25], ["Mg", "4a", 0, 0, 0], ["S", "4e", 0, 0.6784, 0.25], ["O", "8f", 0.0943, 0.2226, 0.6359], ["O", "8f", 0.1693, 0.4239, 0.8956], ["F", "4e", 0, 0.0778, 0.25]]}}, "values": {"formation_energy_eV_per_atom": -2.396, "energy_above_hull_meV_per_atom": 0, "cohesive_energy_eV_per_atom": 4.64, "band_gap_eV": 6.7, "gap_is_direct": true, "least_direct_gap_eV": 6.7, "density_g_per_cm3": 2.95, "volume_Å3_per_atom": 11.42, "magnetic_order": "none", "dimensions_of_bonding": 3, "is_polar": false, "nearest_neighbours_Å": {"S–O": 1.48, "Mg–F": 1.89, "Na–F": 2.15}, "neighbours": {"Na": "1 F at 2.15 Å and 6 O (2 at 2.41, 2 at 2.49 and 2 at 2.70 Å) [2 more O at 3.19 Å]", "Mg": "2 F at 1.89 Å (180° apart) and 4 O (2 at 2.11 and 2 at 2.13 Å) [MgF₂O₄ octahedron]", "S": "4 O at 1.48 Å", "O1": "1 S at 1.48 Å, 1 Mg at 2.13 Å and 2 Na at 2.49 and 2.70 Å", "O2": "1 S at 1.48 Å, 1 Mg at 2.11 Å and 1 Na at 2.41 Å", "F": "2 Mg at 1.89 Å (138° apart) and 1 Na at 2.15 Å"}, "shortest_distances_of_other_pairs_Å": {"Na–S": 2.97, "Na–Mg": 3.33, "Mg–Mg": 3.52, "Na–Na": 3.97}, "lowest_mixture_of_other_formulas": [{"formula": "Na6Mg(SO4)4", "space_group": "P2_1/c", "share_of_atoms": 0.562, "formation_energy_eV_per_atom": -2.015, "structure_is_from": "the Materials Project"}, {"formula": "MgSO4", "space_group": "Cmcm", "share_of_atoms": 0.25, "formation_energy_eV_per_atom": -2.123, "structure_is_from": "the Materials Project"}, {"formula": "MgF2", "space_group": "P4_2/mnm", "share_of_atoms": 0.188, "formation_energy_eV_per_atom": -3.835, "structure_is_from": "the Materials Project"}], "energy_above_that_mixture_meV_per_atom": -13}, "notes_on_the_results": {"notes": ["Through its 6 O and 1 F, Na shares edges with 2 Na, 4 Mg and 1 S, and corners with 4 S. Through its 4 O and 2 F, Mg shares edges with 4 Na, and corners with 2 Mg (Mg–F–Mg 138°) and 4 S. Through its 4 O, S shares an edge with 1 Na, and corners with 4 Na and 4 Mg.", "The formation energy is relative to bcc Na, hcp Mg, orthorhombic S₈, O₂ molecules and F₂ molecules.", "The relaxed crystal is itself among the listed phases, one from the Materials Project, and the Materials Project or the COD lists a sample in its space group.", "No moments survive from a start with parallel spins.", "The band gap is direct, at Γ."]}, "run_times": {"relaxation_and_ground_state": ["r²SCAN single point (16 atoms, 48 k-points, spin-polarised): 7 s on 4 vCPUs (AMD EPYC).", "r²SCAN single point (16 atoms, 245 k-points): 6 s on 16 vCPUs (AMD EPYC).", "r²SCAN relaxation (16 atoms, 48 k-points, 5 steps): 6 s on 16 vCPUs (AMD EPYC).", "r²SCAN single point with band energies (16 atoms, 48 k-points, bands at 108 k-points): 9 s on 16 vCPUs (AMD EPYC).", "r²SCAN single point with band energies (16 atoms, 48 k-points, bands at 5 k-points): 8 s on 4 vCPUs (AMD EPYC).", "Together these used 6.6 vCPU-minutes."]}}